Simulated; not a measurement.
{"formula": "BaSr2CoF8", "space_group": "P2/m", "property": "band gap", "method": {"name": "HSE06, without phonons or spin–orbit coupling", "program": "dft", "known_error": "In our tests on 44 magnetic insulators of 3d metals, HSE06 missed the measured gap, mostly an edge of absorption, by 0.7 eV on average, and was usually too wide."}, "notes": ["Whether the gap is direct is judged in the zone of the magnetic cell, which is twice as large as the crystal's primitive cell and folds its bands.", "Excitations within a partly filled d shell can absorb light far below this gap.", "The remaining notes are on the crystal's structure and ground state.", "r²SCAN+U can choose the wrong magnetic order, or give one to a crystal that really has none."], "structure": {"cell": {"a": 4.215, "b": 7.946, "c": 5.637, "beta": 95.58}, "sites": [["Ba", "1a", 0, 0, 0], ["Sr", "2l", 0.5, 0.2692, 0.5], ["Co", "1b", 0, 0.5, 0], ["F", "2m", 0.4756, 0, 0.7299], ["F", "2n", 0.4183, 0.5, 0.2193], ["F", "4o", 0.0418, 0.2871, 0.7595]], "relaxed_in": "r²SCAN+U (U = 2.3 eV on Co)", "starting_structure": "a calculated one from the Alexandria database"}, "values": {"band_gap_eV": 5.54, "gap_type": "direct", "least_direct_gap_eV": 5.54, "sizes_of_the_largest_moments_within_atomic_spheres_μB": {"Co": 2.67}}, "ground_state": {"method": "r²SCAN+U", "program": "dft", "energy_above_hull_meV_per_atom": 87, "band_gap_eV": 4.47, "magnetic_order": "antiferromagnetic"}, "run_times": {"this_property": ["HSE06 single point with band energies (24 atoms, 20 k-points, bands at 3 k-points, spin-polarised): 48 s on 16 vCPUs (AMD EPYC)."]}}